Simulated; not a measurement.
{"formula": "Cs3Bi2Br9", "space_group": "P-3m1", "property": "relaxed structure and ground state", "method": {"name": "BEEF-vdW", "program": "VASP 6.6.1", "in_general": "The crystal is relaxed with density functional theory in VASP, a plane-wave PAW code, using BEEF-vdW, a nonlocal van der Waals functional that was trained on molecules, solids and surfaces, with spin. DFT starts from a learned potential's guess (PET-MAD or PET-OMat) where that lies near the starting structure, and from the starting structure too where the guess goes far. A few collinear magnetic orders are tried wherever a moment survives, and the relaxation keeps the starting symmetry unless such an order lowers it. All this is at 0 K, for perfectly ordered crystals, without zero-point energy, spin–orbit coupling or a Hubbard U. VASP gives the energies, forces and stresses, and our own optimiser moves the atoms and the cell, with the stress corrected for the finite cutoff.", "caveats": ["Spin–orbit coupling, which is left out, may narrow this gap. In our tests on 266 insulators with bismuth, pooled over methods from PBE and r²SCAN to hybrids and G₀W₀, it took 0.45 eV off the gap in the median, and up to 1.7."]}, "values": {"volume_Å3_per_atom": 43.22, "density_g_per_cm3": 4.21, "formation_energy_eV_per_atom": -1.333, "band_gap_eV": 2.69, "least_direct_gap_eV": 2.69, "magnetic_order": "none"}, "structure": {"cell": {"a": 8.272, "c": 10.212}, "sites": [["Cs", "1a", 0, 0, 0], ["Cs", "2d", "1/3", "2/3", 0.3331], ["Bi", "2d", "1/3", "2/3", 0.8126], ["Br", "3e", 0.5, 0, 0], ["Br", "6i", 0.1699, 0.8301, 0.6667]], "relaxed_in": "BEEF-vdW", "starting_structure": "a measured one from the Crystallography Open Database", "before_relaxation": {"space_group": "P-3m1", "cell": {"a": 7.972, "c": 9.867}, "sites": [["Cs", "1a", 0, 0, 0], ["Cs", "2d", "1/3", "2/3", 0.3331], ["Bi", "2d", "1/3", "2/3", 0.8082], ["Br", "3e", 0.5, 0, 0], ["Br", "6i", 0.1676, 0.8324, 0.6606]]}}, "measured": ["Measured at an unlisted temperature: a = 7.972 Å and c = 9.867 Å (Lazarini, Acta Crystallographica B 33, 2961, 1977; COD 2106376). The relaxed volume is 11.4% larger. In the measured cell, the relaxed fractional coordinates put every atom within 0.07 Å of its measured place."], "notes_on_the_results": {"notes": ["Relaxed Cs₃Bi₂Br₉: space group P-3m1, 14 atoms in the primitive cell, 43.22 Å³ per atom, 4.21 g/cm³", "Neighbours: Cs1 has 12 Br (6 at 4.14 and 6 at 4.18 Å) [CsBr₁₂ cuboctahedron]. Cs2 has 12 Br (3 at 4.13, 6 at 4.14 and 3 at 4.16 Å) [CsBr₁₂ cuboctahedron]. Bi has 6 Br (3 at 2.78 and 3 at 3.06 Å). Br1 has 2 Bi at 3.06 Å (180° apart) and 4 Cs (2 at 4.14 and 2 at 4.16 Å). Br2 has 1 Bi at 2.78 Å and 4 Cs (1 at 4.13, 2 at 4.14 and 1 at 4.18 Å).", "Formation energy: −1.333 eV per atom, from bcc Cs (space group Im-3m), rhombohedral Bi (space group R-3m) and solid Br₂ (space group Cmce).", "Magnetism: no moments survive from a start with parallel spins.", "Band gap (BEEF-vdW): 2.69 eV, direct, at Γ. Spin–orbit coupling, which is left out, may narrow this gap. In our tests on 266 insulators with bismuth, pooled over methods from PBE and r²SCAN to hybrids and G₀W₀, it took 0.45 eV off the gap in the median, and up to 1.7."]}, "run_times": {"this_calculation": ["VASP, BEEF-vdW single point (14 atoms, 18 k-points, spin-polarised, light settings): 2.3 min on 16 vCPUs (AMD EPYC).", "The learned potential PET-OMat, finite-difference Hessian to precondition DFT's relaxation, 2 runs (14 atoms): 7 to 8 s each on 4 vCPUs (Intel Xeon).", "VASP, BEEF-vdW relaxation, 2 runs (14 atoms): 5.9 min (36 k-points, 3 steps) and 8.2 min (18 k-points, 4 steps) on 16 vCPUs (AMD EPYC).", "VASP, BEEF-vdW single point with band energies, 2 runs (14 atoms, 18 k-points): 93 s (bands at 5 k-points) and 2.8 min (bands at 40 k-points) on 16 vCPUs (Intel Xeon).", "Together these used 5.5 vCPU-hours."]}}